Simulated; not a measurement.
{"film": "amorphous In–Zn oxide (In:Zn = 2:1)", "defect": "an added water molecule", "series": "Water molecules in amorphous In–Zn oxide (In:Zn = 2:1), from site to site", "method": "Plane-wave PAW DFT in our DFT code, at the one k-point (¼, ¼, ¼) and at the film's own fixed lattice. r²SCAN found the structures, with the middle of a smooth cutoff at 330 eV in the searches and then at 540 eV. HSE06, DD-PBE0 and HISS are single points at those structures, at 510 eV. DD-PBE0 has 1/ε∞ = 0.246 of exact exchange, by the film's calculated ε∞, and HISS is a double range-separated hybrid. An even number of electrons was relaxed without spin, and then tested for a lower magnetic state in r²SCAN, but not in the hybrids. \"HSE06, relaxed\" is no single point, but has each structure converged again in HSE06. At each charge DFT relaxed starting structures about the site. Where a first round of those gave a form of the wanted sort, with an even number of electrons, a learned potential proposed more. The lowest form of that sort was taken, which needn't be the lowest in the cell. Where hops were searched, it then settled, step by step, into any lower minimum that it reaches with its charge kept, either over less than 0.2 eV or, if that minimum is no hop away, by a way no higher than its lowest hop. The film wasn't annealed about it. Only the neutral molecule was searched, whole or split into two hydroxyls. For those, each H in turn was also tried on every O within 6 Å of the chosen one, so they needn't be neighbours. The first starts lay within about 3.5 Å of the chosen O, and were followed wherever they relaxed to. No dispersion correction was added, which would lower a molecule's energy in the film. Its turning and rattling are treated as harmonic vibrations, which is crude in a wide void. A formation energy counts from the free molecule at rest. The edges are from a 2×2×2 mesh through Γ. Electrons that spread over more than a quarter of the atoms are the band's, and give no value. Atoms' charges and spins, lengths and harmonic wavenumbers are r²SCAN's, the last with all but the defect's own atoms held. A free energy adds the ideal gases, those atoms' modes and an O₂'s spin states, less the chosen O's three modes for each O of the film that those atoms include or replace, and no other change in the film's vibrations or edges. To see whether the glass itself had relaxed, each of r²SCAN's forms was undone and relaxed, which can miss a gain. A form one hop away wasn't, and may include one. It's the end of a hop that was recorded, and others may end lower. In, Ga and Zn count as bonded to O, F or N within 2.65, 2.35 and 2.5 Å, and to Cl within 0.35 more. Two anions are bonded within 2.1 Å, or 2.3 with Cl. A metal's count of O leaves out an added O₂. Its bond to O is broken or made if it passes that length by 0.15 Å on both sides. Coordinates are in Å from the middle of the defect's anions, or from the O that has most of a lone hole, as are a form's distances to the chosen site and to other forms. The film's change leaves out any atom that is added or taken out, with its bonds.", "film's_making": "The film is modelled by 8 cubic, periodic and stoichiometric cells of 168 atoms, with no surface and no hydrogen of their own. A learned potential cooled each from a melt, at 30 K/ps from 1,900 to 700 K, at no pressure. Most compositions were cooled more slowly, but those like this one then tend to crystallise. r²SCAN relaxed the cells to zero pressure, though a cube keeps a shear stress of about 1 GPa, and aged them: it put a vacancy (neutral, and +2) or a proton at each O, or a hydride beside each metal atom, relaxed, undid that and relaxed again, and kept any form that was over 0.04 eV lower with no O–O or metal–metal bond. A wider search can still find lower ones. A sputtered or ALD film isn't made so, and its structure may differ.", "known_errors": "At 30 sites of ten such defects in three compositions, r²SCAN's search was repeated with up to twice the starts and other random shakes. Of their 55 forms, 51 kept their energy within 0.05 eV. The other four differed by 0.3 to 0.5 eV (20 to 35% of r²SCAN's mean gap), two each way, so a search can miss a lower form. In cells four times as large, relaxed again in r²SCAN at the lower cutoff and with no new search, 55 formation energies moved by 0.13 eV, and 39 levels by 0.12 (root mean squares; both about 9% of that gap). Those of charged added O, of two holes and of two trapped electrons moved by up to 0.5. At the same structures, 16 r²SCAN levels differed in VASP by 0.04 eV, and 47 formation energies by 0.08 (root mean squares; 3 and 6% of that gap).", "lab_check": "No energy or level of this defect in an amorphous film was compared with a measurement, so those and their trends with composition are unchecked. In crystals, the enthalpies of making Zn(OH)₂, GaOOH and In(OH)₃ from their metals' oxides and water vapour were compared with measured ones, at 298 K and with r²SCAN's harmonic modes. HSE06's were 20% off (0.14 eV for each H₂O; a root mean square), within our bar of 0.2 eV, DD-PBE0's 19%, HISS's 18% and r²SCAN's 6%. HSE06's changes between metals were off by 97% of the measured changes (0.2 eV), which misses our bar of 50%, mostly as it binds GaOOH's water too weakly. The other hybrids' were about as far off, and r²SCAN's by 25%.", "cell": {"atoms": "In48 Zn24 O96", "side_Å": 13.01, "film's_density_g/cm³": 6.48}, "site": "cell 6, site 111, an O that was chosen beside its cell's widest void", "cell's_gap_eV": {"r²SCAN": 0.78, "HSE06": 1.84, "DD-PBE0": 2.48, "HISS": 2.74, "HSE06, relaxed": 1.9}, "charges": [{"charge": "0", "starting_structures": "163", "it_is": "two hydroxyls", "its_anions": [{"atom": "O", "its_metals_(and_how_many_O_each_has)": "Zn at 1.94 Å (4 O), In at 2.18 Å (7 O), Zn at 2.23 Å (5 O)", "Bader_charge_e": -1.28}, {"atom": "O", "its_metals_(and_how_many_O_each_has)": "Zn at 2.20 Å (4 O), In at 2.20 Å (5 O), In at 2.21 Å (7 O)", "Bader_charge_e": -1.25}], "hydrogen": [{"nearest_O_Å": 0.969, "next_O_Å": 2.19, "between_those_O_Å": 2.73, "nearest_O's_metals": "Zn at 2.20 Å (4 O), In at 2.20 Å (5 O), In at 2.21 Å (7 O)", "other_H_Å": 3.765, "Bader_charge_e": 0.58}, {"nearest_O_Å": 0.984, "next_O_Å": 1.76, "between_those_O_Å": 2.67, "nearest_O's_metals": "Zn at 1.94 Å (4 O), In at 2.18 Å (7 O), Zn at 2.23 Å (5 O)", "other_H_Å": 3.765, "Bader_charge_e": 0.61}], "from_the_chosen_site_Å": 3.4, "film's_change": {"furthest_move": "O by 0.68 Å", "move_over_0.5_Å": "2 O"}, "its_own_atoms'_wavenumbers_cm⁻¹": [3679, 3333, 969, 897, 836, 695, 488, 412, 391, 357, 300, 265], "formation_energy_eV": {"r²SCAN": -0.81, "HSE06": -0.48, "DD-PBE0": -0.5, "HISS": -0.64, "HSE06, relaxed": -0.49}, "to_add_for_a_free_energy_eV": {"against": "0.01 bar of H₂O", "100 °C": 0.86}, "lowest_form_of_the_other_sort": {"it_is": "a whole molecule", "its_anions": [{"atom": "O", "its_metals_(and_how_many_O_each_has)": "Zn at 2.07 Å (4 O), In at 2.24 Å (7 O)", "Bader_charge_e": -1.28}], "hydrogen": [{"nearest_O_Å": 1.067, "next_O_Å": 1.37, "between_those_O_Å": 2.42, "nearest_O's_metals": "Zn at 2.07 Å (4 O), In at 2.24 Å (7 O)", "other_H_Å": 1.703, "Bader_charge_e": 0.64}, {"nearest_O_Å": 0.994, "next_O_Å": 1.77, "between_those_O_Å": 2.75, "nearest_O's_metals": "Zn at 2.07 Å (4 O), In at 2.24 Å (7 O)", "other_H_Å": 1.703, "Bader_charge_e": 0.62}], "from_the_chosen_site_Å": 3.77, "film's_change": {"furthest_move": "O by 0.70 Å", "move_over_0.5_Å": "1 O"}, "atoms_within_3.5_Å_xyz": "O 0.00 0.00 0.00; H -0.93 0.23 -0.25; H 0.68 0.78 -0.26; Zn 0.42 -1.99 -0.40; In -0.58 -0.72 2.03; O 1.73 1.58 -0.61; O -1.28 -2.12 0.58; O -2.69 0.42 -0.44; O -0.35 0.41 -2.72; O 1.67 -0.11 2.22; O -0.98 1.79 1.93; Zn 2.54 1.27 1.11; O -1.11 2.93 -0.99; O 2.09 -2.45 0.69; In 1.82 0.86 -2.61; In -2.09 1.42 -2.19; O 0.29 -2.66 -2.15", "its_own_atoms'_wavenumbers_cm⁻¹": [3131, 1921, 1573, 1213, 1026, 892, 487, 330, 237], "formation_energy_eV": {"r²SCAN": -0.39, "HSE06": -0.04, "DD-PBE0": -0.06, "HISS": -0.09, "HSE06, relaxed": -0.05}, "to_add_for_a_free_energy_eV": {"against": "0.01 bar of H₂O", "100 °C": 0.83}}}], "two_hydroxyls_over_the_whole_molecule_eV": {"r²SCAN": -0.41, "HSE06": -0.44, "DD-PBE0": -0.44, "HISS": -0.56, "HSE06, relaxed": -0.44}, "note_on_the_runs": "A run of rough relaxations has up to four, with the time of all and the steps of the longest.", "run_times": ["rough r²SCAN relaxations of a search, in our DFT code, 45 runs (168 to 171 atoms): 49 to 2,504 s each on 4 vCPUs (AMD EPYC, Intel Xeon).", "relaxations with a learned potential, and not DFT (171 atoms): 7 s on one shared H100.", "r²SCAN relaxation and single point, in our DFT code, 3 runs (168 to 171 atoms): 157 to 434 s each on 8 vCPUs (AMD EPYC, Intel Xeon).", "single points in HSE06, DD-PBE0, HISS, with the search for lower states, in our DFT code, 2 runs (171 atoms): 42 to 44 s each on one H100.", "HSE06 relaxation and single point, in our DFT code, 2 runs (171 atoms): 28 to 54 s each on one H100.", "r²SCAN force constants by finite differences, in our DFT code, 3 runs (168 to 171 atoms): 430 to 759 s each on 8 vCPUs (AMD EPYC, Intel Xeon).", "the molecule H₂O in each method, with its modes, in our DFT code (3 atoms): 147 s on 8 vCPUs (AMD EPYC).", "single points in HSE06, DD-PBE0, HISS, with the search for lower states, in our DFT code (168 atoms): 42 s on one H200.", "HSE06 relaxation and single point, in our DFT code (168 atoms): 20 s on one H200.", "single points in r²SCAN, HSE06, DD-PBE0, HISS, with the search for lower states, in our DFT code (168 atoms): 130 s on one H200.", "single points in HSE06, with the search for lower states, in our DFT code (168 atoms): 42 s on one H100."]}